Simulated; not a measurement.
{"formula": "Sr2Bi2O7", "space_group": "Imma", "property": "point defect", "of": {"defect": "F on O's site", "site": ["O", "8h", 0, 0.0949, 0.2747]}, "method": {"name": "HSE06 supercell at one k-point, with the atoms held where r²SCAN left them after a search in PBEsol, and corrected for its size", "program": "VASP 6.6.1, with our DFT code for the band gap and the permittivities, and pydefect 0.10.1 for the correction"}, "notes": ["Only the nearest neighbours are listed, so longer bonds may be left out."], "caution": "Some of these results are doubtful; see the notes after them.", "values": {"host_band_gap_eV": 1.67, "stable_charges": [1, 0], "further_charges_may_be_stable": true, "transition_levels": [{"charges": "+1/0", "above_valence_band_eV": null, "below_conduction_band_eV": null}]}, "structure": {"cell": {"a": 7.814, "b": 10.811, "c": 7.892}, "sites": [["Sr", "4a", 0, 0, 0], ["Sr", "4c", 0.25, 0.25, 0.25], ["Bi", "4b", 0, 0, 0.5], ["Bi", "4d", 0.25, 0.25, 0.75], ["O", "4e", 0, 0.25, 0.8526], ["O", "8h", 0, 0.0949, 0.2747], ["O", "16j", 0.2115, 0.1185, 0.5599]], "relaxed_in": "r²SCAN", "starting_structure": "a guess, made by putting other elements into another crystal's structure, and relaxing or resizing it with learned potentials"}, "ground_state": {"method": "r²SCAN", "program": "our DFT code", "energy_above_hull_meV_per_atom": 0, "magnetic_order": "none"}, "notes_on_the_results": {"notes": ["Charges from +1 to −1 were calculated, in a supercell of 88 atoms whose images lie 11.1 Å apart. There, at one mean-value k-point, away from Γ, VASP relaxed 13 defect structures with PBEsol, and then, with r²SCAN, the best at each charge that the defect held. A relaxation stops, often at its first step in the second functional, once it is predicted to gain under 4 meV more in the first or 8 meV in the second, and that gain is counted. One that runs out of steps may have up to 50 meV left. The size correction (after Kumagai and Oba) uses a static permittivity of 15 to 24 by axis. Of three sites it is on the one that is lowest at a charge of +1, by 0.53 and 0.69 eV in PBEsol. Its other charges were started only there, and on another site its levels may differ.", "VASP then ran HSE06 on two of the defect's structures and on the perfect cell, with the atoms held. Those are the states that were stable in r²SCAN or might become so, and the hybrid hasn't tested any other charge. The valence-band top is the perfect cell's highest level, moved by r²SCAN's step from its k-point to the true top, and the gap of 1.7 eV is HSE06's by our DFT code. These values leave out spin–orbit coupling, which widens the ground state's gap by 0.04 eV.", "As the Fermi level rises through the gap, the defect's charge goes from +1 to 0. (+1/0) isn't settled: at a charge of 0, not every starting structure settled in the search for a distortion that traps its electron. It isn't known whether the defect can turn negative.", "Counting from the valence-band top, the study from r²SCAN's energies, in the same gap, has (+1/0) not settled.", "At a charge of +1, it has 1 Bi at 2.34 Å, 3 Sr at 2.42 to 2.60 Å and 2 O at 2.76 Å, where O had 1 Bi at 2.05 Å, 3 Sr at 2.40 to 2.58 Å and 2 O at 2.80 Å.", "In HSE06 some of the charge is in a band at a charge of 0, so that state is left out.", "At a charge of −1 the extra electrons spread widely from each of the search's usual starting structures that settled in PBEsol, whose conduction band lies too low. So four distorted starting structures were relaxed again at a k-point where that band lies 0.67 eV higher. The lowest structure that kept those electrons localised was relaxed in r²SCAN at the usual k-point, and kept them there too.", "These further numbers aren't settled. A state at a charge of 0 isn't counted, since some of the charge is in a band. If it is counted, then by HSE06's own states, at +1 and 0, (+1/0) lies 0.20 eV inside the conduction band. The energy of so spread an electron depends on the cell. At its one k-point, the perfect crystal's lowest empty level lies 0.48 eV above the conduction-band bottom, and the electron gains up to 0.10 eV by exchange with itself.", "The remaining notes are on the crystal's structure and ground state.", "At its size, the gap in r²SCAN is typically 20 to 40% too narrow, by our tests, and can be under half the real one."], "on_the_method": {"known_error": "Twenty donors' levels were 0.13 eV from measured ones on average, but the eight deeper than 0.1 eV were 0.3 off and the worst 1.2."}}, "run_times": {"this_property": ["Our DFT code, r²SCAN single point (22 atoms, 3×3×3 k-mesh): 12 s on 4 vCPUs (AMD EPYC).", "Our DFT code, HSE06 single point with band energies (22 atoms, 48 k-points, bands at 3 k-points): 16 min on 16 vCPUs (AMD EPYC).", "Our DFT code, r²SCAN single point with band energies (22 atoms, 4×4×4 k-mesh, bands at 4 k-points): 23 s on 4 vCPUs (AMD EPYC).", "Our DFT code, r²SCAN DFPT Γ-point phonons, permittivity and Born charges with their ground state (22 atoms, 4×4×4 k-mesh, further k-points of its own for the field's response): 2.1 min on 16 vCPUs (AMD EPYC).", "pydefect, finite-size charge corrections, 14 runs: 3 to 4 s each on 4 vCPUs (AMD EPYC), summing to 51 s.", "Its runs, timed or not, include those on the perfect crystal, and the semilocal search for the defect's structures."]}}